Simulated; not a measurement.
{"formula": "Rb2KLuI6", "space_group": "Fm-3m", "property": "band gap", "method": {"name": "HSE06, without phonons or spin–orbit coupling, but for the values that name the coupling", "program": "dft"}, "notes": ["The change that spin–orbit coupling makes to the gap is from HSE06 made self-consistent with it."], "structure": {"cell": {"a": 12.381}, "sites": [["Rb", "8c", 0.25, 0.25, 0.25], ["K", "4a", 0, 0, 0], ["Lu", "4b", 0.5, 0.5, 0.5], ["I", "24e", 0.2627, 0, 0]], "relaxed_in": "r²SCAN+rVV10", "starting_structure": "a guess, made by putting other elements into a known structure and scaling its cell"}, "values": {"band_gap_eV": 4.37, "gap_type": "direct", "valence_top_at": "Γ", "conduction_bottom_at": "Γ", "least_direct_gap_eV": 4.37, "band_gap_with_spin_orbit_eV": 4.14, "least_direct_gap_with_spin_orbit_eV": 4.14}, "ground_state": {"method": "r²SCAN+rVV10", "program": "dft", "energy_above_hull_meV_per_atom": 74, "band_gap_eV": 3.92, "band_gap_with_spin_orbit_eV": 3.68, "magnetic_order": "none"}, "notes_on_the_results": {"on_the_method": {"known_error": "In our tests on ten ionic halides to which it gave 4 to 6 eV, HSE06 was 1.1 to 2.6 eV narrower than the measured band gap."}}, "run_times": {"this_property": ["HSE06 single point with band energies (10 atoms, 16 k-points, bands at 2 k-points): 9 s on 16 vCPUs (AMD EPYC).", "HSE06 single point (10 atoms, 2×2×2 k-mesh): 5 s on 16 vCPUs (AMD EPYC).", "HSE06+SOC single point (10 atoms, 2×2×2 k-mesh): 18 s on 16 vCPUs (AMD EPYC).", "Together these used 8.5 vCPU-minutes."]}}